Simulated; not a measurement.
{"material": "amorphous Zn₄₀Ta₃₁Ti₂₉ oxide", "family": "optical oxide films and glasses", "design": {"base": "Ta", "second": "Zn", "second_percent": 40, "third": "Ti", "third_percent": 29, "fourth": null, "fourth_percent": 0}, "nominal_atomic_percent": {"O": 63.7, "Ta": 11.25, "Ti": 10.53, "Zn": 14.52}, "method": "One cell of this glass, which learned potentials quenched from the melt and DFT then relaxed. One cell's values scatter about the glass's. Springs kept the hot anions from pairing. So fast a quench leaves more disorder than a real glass has, and the composition may really crystallise or unmix. VASP then calculated the cells in r²SCAN+rVV10 at one k-point, without spin. A cell counts as relaxed if no force is over 0.15 eV/Å. A learned potential proposes how the ions follow a strain or a field, and directions in which it slides are pinned. That can leave one cell's modulus a fifth too high. The moduli are Voigt's averages, an upper bound. Neighbours are counted within 1.32 times the cation's usual distance to its three nearest anions, and their means are over the cations. The mean bond length averages each kind of bond's median. The formation energy is from the elements' crystals and molecules, whose runs had their own cutoff and k-meshes, with no correction. The electrons' responses are plain r²SCAN's. The spectrum is of independent electrons on a finer mesh, with the empty bands raised by HSE06's shift. Tauc's line is fitted where α is 30,000 to 200,000 per cm, and no gap is given where it ends well below the cells' lowest transitions. The index is at 633 nm, from ε∞ in a finite field, with that spectrum's dispersion.", "check_against_measurements": {"summary": "Against measurements on dense films and bulk glasses of oxides and oxynitrides, this method's mean error, and its root-mean-square error in a change, were: density 1% low and 5% (45 cases); Young's modulus 18% low and 21% (29 cases); index 1% high and 3% (34 cases); dielectric constant κ 3% low and 37% (76 cases); Tauc gap 13% low and 23% (31 cases, and 1 with no value). Over amorphous materials of all sorts, they were 1% high and 2% for 50 bond lengths, and 1% high and 13% for 53 coordination numbers. No formation energy or thermal conductivity was compared.", "properties": {"density": {"bar": "met", "least_change_taken_as_resolved": "12%"}, "Young's modulus": {"bar": "missed, with an error in a change of 21% (23% among films), against a bar of 11% and 64% for predicting no change", "least_change_taken_as_resolved": "26%"}, "refractive index": {"bar": "missed, with an error in a change of 4.1% among films, against a bar of 3.5% and 19% for predicting no change", "least_change_taken_as_resolved": "7%"}, "dielectric constant κ": {"bar": "missed, with an error in a change of 37% (45% among films), against a bar of 15% and 90% for predicting no change", "least_change_taken_as_resolved": "57%"}, "Tauc gap": {"bar": "missed, with an error in a change of 23%, against a bar of 9% and 39% for predicting no change", "least_change_taken_as_resolved": "26%"}, "mean bond length": {"bar": "missed, with an error in a change of 2.7% among films, against a bar of 2% and 22% for predicting no change", "least_change_taken_as_resolved": "4%"}, "mean coordination number": {"bar": "missed, with an error in a change of 13% (15% among films), against a bar of 10% and 69% for predicting no change", "least_change_taken_as_resolved": "17%"}}}, "atoms_in_the_cell": {"O": 61, "Ta": 10, "Ti": 11, "Zn": 14}, "density_g_per_cm3": 5.929, "youngs_modulus_gpa": 91.436, "mean_coordination": 5.2, "mean_bond_length_angstrom": 1.961, "formation_energy_ev_per_atom": -2.703, "static_dielectric_constant": 23.019, "refractive_index": 2.163, "tauc_gap_ev": 4.061, "bulk_modulus_gpa": 77.856, "shear_modulus_gpa": 35.053, "electronic_dielectric_constant": 4.466, "hse06_gap_between_levels_at_gamma_ev": 3.805, "failures": [], "structure_from_the_learned_potential": {"cubic_cell_side_angstrom": 10.614, "positions_angstrom": {"O": [[9.869, 6.606, 7.432], [0.58, 1.101, 2.812], [10.004, 1.899, 5.313], [8.268, 1.024, 6.775], [2.345, 9.786, 8.522], [5.374, 0.668, 7.142], [9.378, 4.089, 6.467], [0.278, 9.889, 1.31], [8.616, 9.034, 1.698], [10.312, 4.626, 3.779], [3.309, 9.748, 1.034], [5.465, 1.388, 0.414], [1.887, 6.348, 1.67], [7.089, 6.94, 7.568], [2.004, 9.192, 3.272], [0.069, 7.277, 4.551], [1.455, 5.304, 5.981], [7.128, 8.241, 3.954], [8.246, 0.656, 0.679], [3.909, 7.657, 9.854], [1.799, 2.77, 4.87], [5.477, 5.285, 10.0], [5.898, 9.026, 6.134], [0.744, 10.061, 5.407], [6.45, 3.386, 6.491], [6.226, 1.276, 2.939], [9.003, 2.195, 2.635], [7.176, 3.987, 3.607], [5.184, 3.678, 1.787], [1.482, 8.023, 10.351], [3.961, 4.752, 4.081], [9.771, 6.529, 1.809], [8.59, 2.521, 8.924], [10.592, 0.643, 7.593], [3.059, 7.221, 4.761], [3.165, 3.677, 10.312], [4.274, 7.325, 2.134], [6.816, 7.788, 9.968], [6.724, 6.5, 2.193], [8.595, 8.988, 6.365], [4.445, 1.879, 5.157], [5.704, 6.235, 5.435], [3.941, 6.998, 7.441], [3.272, 1.336, 2.341], [4.849, 9.725, 3.49], [9.22, 8.554, 9.696], [8.399, 6.204, 5.069], [7.112, 10.558, 9.243], [3.821, 4.211, 6.819], [2.992, 1.895, 7.721], [7.397, 3.247, 0.507], [1.478, 3.57, 2.389], [0.152, 4.368, 0.284], [1.734, 5.986, 8.713], [1.54, 1.241, 10.386], [6.046, 9.476, 1.251], [9.0, 10.39, 3.969], [1.571, 8.018, 6.827], [8.467, 5.691, 9.775], [5.701, 2.695, 8.96], [0.639, 3.012, 8.142]], "Ta": [[9.546, 10.55, 5.811], [10.241, 5.692, 5.827], [9.421, 0.244, 2.185], [1.666, 0.872, 8.562], [1.465, 8.367, 4.982], [4.948, 2.464, 6.944], [7.668, 9.338, 0.033], [2.335, 7.684, 8.557], [0.252, 2.77, 3.842], [3.958, 5.868, 5.887]], "Ti": [[7.089, 7.774, 5.783], [7.161, 2.737, 2.363], [0.459, 5.21, 1.878], [4.952, 3.671, 10.569], [3.056, 7.924, 0.782], [7.011, 1.771, 9.864], [8.566, 7.065, 8.654], [1.915, 10.474, 2.052], [4.96, 0.456, 1.882], [5.767, 8.345, 2.704], [9.571, 2.417, 7.379]], "Zn": [[5.649, 5.123, 3.052], [2.263, 2.553, 0.978], [5.446, 6.826, 8.767], [10.381, 8.024, 0.693], [7.454, 4.535, 5.466], [3.059, 6.078, 3.085], [6.973, 5.994, 0.406], [6.95, 10.255, 7.349], [1.943, 3.45, 6.687], [3.496, 2.825, 3.784], [9.061, 3.912, 10.211], [5.048, 10.611, 5.203], [8.454, 6.86, 3.172], [1.486, 4.287, 9.443]]}}, "structure_relaxed_by_dft": {"cubic_cell_side_angstrom": 10.579, "positions_angstrom": {"O": [[9.884, 6.614, 7.382], [0.562, 1.09, 2.772], [9.926, 1.881, 5.321], [8.238, 1.008, 6.779], [2.306, 9.767, 8.52], [5.372, 0.649, 7.088], [9.399, 4.091, 6.468], [0.205, 9.896, 1.221], [8.552, 8.99, 1.708], [10.27, 4.611, 3.802], [3.346, 9.754, 0.996], [5.488, 1.446, 0.49], [1.887, 6.295, 1.611], [7.075, 6.869, 7.541], [1.917, 9.124, 3.094], [0.089, 7.28, 4.51], [1.528, 5.311, 5.908], [7.089, 8.228, 3.961], [8.184, 0.658, 0.682], [3.909, 7.654, 9.799], [1.743, 2.7, 4.88], [5.495, 5.239, 9.971], [5.816, 8.952, 6.106], [0.777, 10.074, 5.363], [6.462, 3.408, 6.528], [6.201, 1.221, 2.993], [8.958, 2.182, 2.657], [7.14, 3.942, 3.635], [5.178, 3.667, 1.818], [1.493, 8.024, 10.325], [3.915, 4.726, 4.069], [9.746, 6.507, 1.796], [8.559, 2.512, 8.906], [10.551, 0.62, 7.592], [3.082, 7.232, 4.697], [3.17, 3.682, 10.274], [4.264, 7.291, 2.113], [6.778, 7.745, 9.937], [6.714, 6.477, 2.207], [8.532, 8.948, 6.396], [4.442, 1.923, 5.153], [5.67, 6.182, 5.391], [3.942, 6.968, 7.408], [3.241, 1.34, 2.331], [4.783, 9.68, 3.476], [9.184, 8.537, 9.652], [8.401, 6.209, 5.054], [7.062, 10.526, 9.213], [3.806, 4.189, 6.826], [3.02, 1.867, 7.744], [7.386, 3.262, 0.525], [1.467, 3.571, 2.426], [0.173, 4.317, 0.293], [1.699, 5.996, 8.677], [1.573, 1.196, 10.437], [6.003, 9.444, 1.251], [8.969, 10.319, 3.988], [1.636, 8.031, 6.741], [8.5, 5.692, 9.747], [5.677, 2.644, 8.951], [0.668, 2.961, 8.132]], "Ta": [[9.531, 10.487, 5.822], [10.248, 5.69, 5.773], [9.352, 0.249, 2.2], [1.655, 0.899, 8.574], [1.503, 8.392, 4.871], [4.956, 2.465, 6.954], [7.619, 9.295, 0.028], [2.338, 7.684, 8.488], [0.2, 2.737, 3.823], [3.891, 5.837, 5.85]], "Ti": [[7.021, 7.716, 5.778], [7.051, 2.712, 2.372], [0.457, 5.188, 1.874], [4.958, 3.637, 10.553], [3.058, 7.912, 0.764], [7.029, 1.755, 9.847], [8.576, 7.041, 8.599], [1.864, 10.475, 1.884], [4.91, 0.436, 1.893], [5.743, 8.311, 2.702], [9.524, 2.394, 7.335]], "Zn": [[5.638, 5.121, 3.091], [2.266, 2.603, 0.993], [5.437, 6.774, 8.732], [10.347, 7.998, 0.67], [7.449, 4.547, 5.471], [3.04, 6.056, 3.048], [6.982, 5.964, 0.416], [6.917, 10.164, 7.326], [1.945, 3.417, 6.659], [3.431, 2.802, 3.784], [9.039, 3.898, 10.193], [5.053, 0.031, 5.157], [8.448, 6.921, 3.158], [1.493, 4.292, 9.397]]}}, "run_times": ["melt and quench on the learned potential PET-MAD-S 1.6 (with VASP's single points, to correct its pressure), 6 runs (96 to 102 atoms): 6,078 to 10,229 s each on 4 vCPUs (AMD EPYC).", "r²SCAN+rVV10 relaxation in VASP, 6 runs (96 to 102 atoms): 1,129 to 1,823 s each on 16 vCPUs (AMD EPYC, Intel Xeon).", "r²SCAN response to a field in VASP, 4 runs (96 to 102 atoms): 1,426 to 2,111 s each on 16 vCPUs (AMD EPYC, Intel Xeon).", "r²SCAN+rVV10 force constants in VASP, 4 runs (96 to 102 atoms): 1,466 to 2,398 s each on 16 vCPUs (AMD EPYC).", "r²SCAN+rVV10 elastic constants in VASP, 6 runs (96 to 102 atoms): 2,146 to 3,879 s each on 16 vCPUs (AMD EPYC).", "HSE06 levels in VASP, 4 runs (96 to 102 atoms): 188 to 407 s each on 16 vCPUs (AMD EPYC, Intel Xeon).", "r²SCAN optical spectrum in VASP, 4 runs (96 to 102 atoms): 536 to 1,005 s each on 16 vCPUs (AMD EPYC)."]}